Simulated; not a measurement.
{"property": "capture of carriers at a defect's level", "host": "zinc-blende ZnTe", "formula": "ZnTe", "space_group": "F-43m", "defect": "a vacancy of Zn", "symbol": "v_Zn", "level": "(0/-1)", "series": ["Capture at the levels of v_Zn in zinc-blende ZnTe", "Capture at the (0/-1) level of v_Zn in zinc-blende ZnTe, alone and with a neighbouring defect", "Capture at the (0/-1) level of defects on a site of Zn in zinc-blende ZnTe", "Capture at the (0/-1) level of a vacancy on a cation's site, in several hosts"], "method": "Every value is calculated by DFT, and not measured, in our plane-wave PAW DFT code. Each is under its method's name: the screened hybrid HSE06; DD-r²SCAN, which is r²SCAN with a share of 1/ε∞ = 0.127 of unscreened exact exchange; the middle-range hybrid HISS; or plain r²SCAN, whose gap is too narrow. The cell has 216 sites, on r²SCAN's lattice, with one mean-value k-point and smooth cutoffs centred on 330 eV (HSE06 and HISS) and 540 eV (DD-r²SCAN and r²SCAN). The defect's runs and the band edges take large frozen cores for Te. Each charge's start came from a search of many sites, shapes and spins in r²SCAN and HSE06, on an earlier build. HSE06 relaxed those starts. To find two states that a downhill path joins, one charge's structure is then given the other charge and relaxed. Each method relaxed both states at those spins, and followed each along the line through the minima, with closed shells kept unpolarised. Lower electronic states were searched for at both minima's structures, and not at the other points. The points take a looser SCF tolerance than the default, which moved a test's energy by under 0.2 meV. Where the carrier leaves its orbital on the defect, the difference of the two curves is extended as a straight line. Levels have Kumagai and Oba's correction (Phys. Rev. B 89, 195205), and count from that method's own band edges. The ions beyond the cell are added, as a second vibration that a point charge displaces, to the relaxation energies, Huang–Rhys factors, light, barriers and cross-sections. Cross-sections follow Alkauskas, Yan and Van de Walle (Phys. Rev. B 90, 075202), on each method's anharmonic curves. All take HSE06's electron–phonon coupling with the bands within 26 meV of the edge, uncorrected for the cell's charge, and a point charge's Sommerfeld factor at HSE06's harmonic mean mass. That analysis is by our own code. There is no spin–orbit coupling, dispersion term, vibrational entropy or narrowing of the gap by vibrations.", "lab_check": {"result": "This kind missed most of the marks that were set before it was compared with measurements. Only its levels passed. The figures are HSE06's, mostly for Si, Ge and GaN, and no gate oxide or silicon nitride was checked.", "levels": "Passed in HSE06 and DD-r²SCAN, and missed in the other two. 55 of 57 were found, and missed by 0.13 eV on average (10% of the gap), and by up to 0.67. DD-r²SCAN's missed by 0.13, HISS's by 0.18 and r²SCAN's by 0.28. Differences within a host missed by 0.14 eV, which is 90% of their mean size, though those over 0.2 eV had the right sign in 93% of pairs. The only three in oxides (Ga₂O₃ and ZnO) were all about 0.4 eV too shallow (34 to 71% of their depth). HSE06's gaps of GaN and AlN are 8% too narrow, and the other hybrids' 5 to 16% too wide. Oxides' gaps may be further off.", "relaxation_energies": "Missed. 20 were too large by 0.17 eV on average (53% of the measured mean), as an offset and not a factor, and the other hybrids' were larger still. In GaN about 0.07 eV of that comes from how the measured ones are defined. Changes within a host were good to 28%, and those over 0.1 eV had the right sign in 96% of pairs. Ten phonon energies were 37% too low, largely as they leave out the ions beyond the cell.", "light": "Missed. All 16 energies were too low, by 0.45 eV on average (17%; DD-r²SCAN's missed by 12% and HISS's by 11%) and by up to 1.3 in ZnO, though changes over 0.2 eV within a host all had the right sign. Ten widths in GaN were within 11% on average, but their order was unreliable.", "cross_sections": "Missed badly. 30 of 44 got a value. The 16 that release under three times their relaxation energy were off by a median factor of 10, and by up to 10⁵. The other 14 were off by a median factor of about 6,000, and by up to 10¹⁰ or more, nearly all too low, as were all 7 at attractive centres.", "barriers": "Missed. The cross-sections' own had a value for only 11, which missed by 0.02 eV on average, or as much as their size. Of the 16 classical barriers on the curves, 8 were under 0.1 eV, and the rest were 0.12 to 2.3 eV. So a high barrier or a small cross-section here doesn't show that the real capture is slow."}, "known_error": "A random sample, of 69 levels of 25 defects, was repeated in HSE06 in a cell about twice as large, at one k-point. In gaps over 2 eV the levels moved by 0.3% of the gap on average, the relaxation energies by 1.5% of their mean and the barriers by 5% of theirs. In narrower gaps those were 1.3%, 7% and 27%, the last mostly in a few cases. Cross-sections typically moved under twofold, but at worst by over 10⁵ (in Ge). By the later, fuller set of those repeats, about one in nine distances between the minima, and one in seven Huang–Rhys factors, moved by 10% or more. Searching 26 crossings in all coordinates changed their barriers by about 20% of their mean, and lowered 5 by over 0.1 eV. In a small cell, VASP's HSE06 repeated 172 sums of the two relaxation energies to 0.3% of their mean in the wider gaps, and to 0.5% in the narrower. In one more it ended in another electronic state, and was 55% higher. A barrier that rests on an extended curve is rough. Searching 61 defects again, with three times the random moves, found a lower state at 7 of their 183 stable charges (4%).", "definitions": "Q is the mass-weighted distance along the straight line from the higher charge's minimum (x = 0) to the lower's (x = 1). A charge's relaxation energy is its energy at the other's structure above its own minimum. Its phonon energy is from the cell's curvature along Q about that minimum, and its Huang–Rhys factor counts the phonons in its relaxation. A barrier on the curves is the least classical energy at which the two states meet, with the carrier at its band's edge. Tunnelling or a crossing off the line can make a real activation energy far lower, and a repulsive centre's field adds to it. Marcus's is (released − λ)²/4λ, for the mean relaxation energy λ, where the two are within twofold. A capture is inverted if it releases more than the final charge's relaxation energy. Light's energies are vertical ones, between the level and that band's edge. They're given where they lie in the gap and both charges keep the carrier on the defect, and don't show that it glows. A width is at half height, for a Gaussian. It takes one vibration along the line for all those in the cell, and so is narrower than they would give wherever soft and stiff ones both take part. A cross-section is for direct capture by many phonons alone, into one final structure, and is the coefficient over √(3kT/m), with the density-of-states mass. It leaves out capture through excited or hydrogen-like states, other vibrations, Auger capture and light, so a real one can be far larger. The carrier is taken to be in its band, though many oxides trap holes by themselves. A host's atom between the sites, with an empty site beside it, has sometimes just swung aside by about 1 Å, with its bonds whole. A small v is a vacancy.", "notes_with_values_in_HSE06_unless_they_name_another_method": ["Some of these results are doubtful; see the notes after them."], "band_gap_eV": {"HSE06": 2.24, "DD-r²SCAN": 2.49, "HISS": 2.63, "r²SCAN": 1.8}, "level_above_valence_band_eV": {"HSE06": 0.29, "DD-r²SCAN": 0.24, "HISS": 0.46, "r²SCAN": -0.24}, "distance_between_the_minima_u½Å": {"HSE06": 13.89, "DD-r²SCAN": 14.27, "HISS": 14.82, "r²SCAN": 13.84}, "longest_move_of_an_atom_Å": {"HSE06": 0.69, "DD-r²SCAN": 0.72, "HISS": 0.81, "r²SCAN": 0.65}, "part_of_each_relaxation_energy_from_ions_beyond_the_cell_eV": 0.04, "states": [{"charge": 0, "net_spin_μB": 0, "structure_in_HSE06": "A 4-fold site of Zn is empty. Of the host's other atoms, these have drawn together: Te–Te from 4.32 to 2.80 Å. Of the host's other atoms, these have drawn apart: Zn–Te from 2.65 to 3.82 Å and Zn–Te from 2.65 to 3.82 Å.", "relaxation_is_a_rough_one_from_an_extended_curve_in": "HSE06, DD-r²SCAN, HISS and r²SCAN", "relaxation_energy_eV": {"HSE06": 0.8, "DD-r²SCAN": 0.88, "HISS": 0.92, "r²SCAN": 0.59}, "phonon_energy_meV": {"HSE06": 15, "DD-r²SCAN": 15, "HISS": 17, "r²SCAN": 13}, "Huang_Rhys_factor": {"HSE06": 51.0, "DD-r²SCAN": 56.0, "HISS": 52.0, "r²SCAN": 44.0}}, {"charge": -1, "net_spin_μB": 1, "structure_in_HSE06": "A 4-fold site of Zn is empty.", "relaxation_energy_eV": {"HSE06": 1.52, "DD-r²SCAN": 1.59, "HISS": 1.61, "r²SCAN": 1.6}, "phonon_energy_meV": {"HSE06": 16, "DD-r²SCAN": 16, "HISS": 16, "r²SCAN": 17}, "Huang_Rhys_factor": {"HSE06": 92.0, "DD-r²SCAN": 96.0, "HISS": 99.0, "r²SCAN": 91.0}}], "electron_capture": {"reaction": "v_Zn(0) + e⁻ → v_Zn(-1)", "centre": "neutral", "energy_released_eV": {"HSE06": 1.96, "DD-r²SCAN": 2.26, "HISS": 2.17, "r²SCAN": 2.04}, "barrier_on_the_curves_eV": {"HSE06": 0.09, "r²SCAN": 0.07}, "Marcus's_barrier_eV": {"HSE06": 0.14, "DD-r²SCAN": 0.21, "HISS": 0.16}, "emitted_light_eV": {"HSE06": 0.44, "DD-r²SCAN": 0.66, "HISS": 0.57, "r²SCAN": 0.44}, "its_width_at_0_K_eV": {"HSE06": 0.23, "DD-r²SCAN": 0.24, "HISS": 0.24, "r²SCAN": 0.24}, "doubts_on_the_cross_section": "The coupling along the line is very weak, as it is where symmetry forbids it, so other vibrations, or a band just past the edge, may carry the capture. In HSE06, DD-r²SCAN, HISS and r²SCAN the curves cross close to the minimum at which the coupling was taken, where a coupling that is linear in the move vanishes, so the cross-section may be off tenfold or more, mostly by being too small.", "direct_multiphonon_cross_section_at_300_K_cm²": {"HSE06": 6.6e-19, "DD-r²SCAN": 2.7e-20, "HISS": 7.7e-20, "r²SCAN": 1e-18}, "its_range_among_the_hybrids_in_decades": 1.4, "in_HSE06": {"coupling_eV_per_u½Å": 0.0013, "coupling_taken_at": "v_Zn(0)", "Sommerfeld_factor_at_300_K": 1.0, "coefficient_at_300_K_cm³_per_s": 2.3e-11, "cross_section_cm²": {"150 K": 1.4e-19, "450 K": 1.2e-18}, "its_activation_energy_near_300_K_eV": 0.05}}, "hole_capture": {"reaction": "v_Zn(-1) + h⁺ → v_Zn(0)", "centre": "attractive", "energy_released_eV": {"HSE06": 0.29, "DD-r²SCAN": 0.24, "HISS": 0.46, "r²SCAN": -0.24}, "barrier_rests_on_an_extended_curve_in": "HSE06, DD-r²SCAN, HISS and r²SCAN", "barrier_on_the_curves_eV": {"HSE06": "0.2 to 0.4, by where the extension begins"}, "Marcus's_barrier_eV": {"HSE06": 0.16, "DD-r²SCAN": 0.2, "HISS": 0.13}, "absorbed_light_that_frees_the_carrier_eV": {"HSE06": 1.81, "DD-r²SCAN": 1.83, "HISS": 2.07, "r²SCAN": 1.36}, "doubts_on_the_cross_section": "An attractive centre often captures much faster through its hydrogen-like states.", "direct_multiphonon_cross_section_at_300_K_cm²": {"DD-r²SCAN": 2.6e-17, "HISS": 2e-16, "r²SCAN": 9.3e-21}, "its_range_among_the_hybrids_in_decades": 0.9, "in_HSE06": {"coupling_eV_per_u½Å": 0.013, "coupling_taken_at": "v_Zn(0)", "Sommerfeld_factor_at_300_K": 7.5}}, "agreement_between_methods": {"the_level_lies": {"in the gap's lower half": "HSE06, DD-r²SCAN and HISS", "outside the gap": "r²SCAN"}, "the_lower_barrier_on_the_curves_is": {"the electron's": "DD-r²SCAN, HISS and r²SCAN"}, "the_electron's_capture_is": {"inverted": "HSE06, DD-r²SCAN, HISS and r²SCAN"}, "the_hole's_capture_is": {"not inverted": "HSE06, DD-r²SCAN, HISS and r²SCAN"}, "range_of_λ_among_the_hybrids_as_percent_of_its_mean": 8}, "atoms_in_HSE06": {"orbital_that_takes_the_carrier": "By Löwdin's projections at x = 0.5 and one k-point, which can make like atoms differ, it has 33% on Te1 (mostly p) and 30% on Te2 (mostly p), and 10% on the half of the atoms that is furthest from the defect.", "bonds_and_near_distances_that_change_most_Å_from_0_to_-1": ["Te1–Te2 2.804 → 4.037", "Zn1–Te2 3.821 → 2.623", "Zn2–Te1 3.824 → 2.648", "Te1–Te3 3.908 → 4.057", "Te4–Te1 3.916 → 4.040", "Zn1–Te5 2.569 → 2.672", "Zn1–Te6 2.569 → 2.668", "Te4–Te2 3.916 → 4.015", "Zn1–Te7 2.594 → 2.681"], "shortest_distances_between_a_vacancy's_neighbours_Å": ["Te–Te 2.80 → 4.04 (4.32 in the perfect crystal)", "Te–Te 3.91 → 4.00 (4.32 in the perfect crystal)", "Te–Te 3.92 → 4.01 (4.32 in the perfect crystal)", "Te–Te 3.92 → 4.04 (4.32 in the perfect crystal)", "Te–Te 3.91 → 4.06 (4.32 in the perfect crystal)", "Te–Te 4.05 → 4.00 (4.32 in the perfect crystal)"], "columns": "atom | place at x = 0, in Å from the defect's middle | move to x = 1, in Å | moments at x = 0 and 1, in μB | Bader charges likewise", "nearest_atoms": ["Te1 | -0.99 -1.59 0.99 | -0.47 0.11 0.49 | 0.00 0.40 | -0.30 -0.44", "Te2 | 0.99 -1.59 -0.99 | 0.39 0.14 -0.39 | 0.00 0.07 | -0.30 -0.58", "Te3 | -1.43 1.45 -1.43 | 0.00 -0.06 0.04 | 0.00 0.03 | -0.60 -0.59", "Te4 | 1.44 1.45 1.44 | -0.05 -0.07 0.02 | 0.00 0.07 | -0.60 -0.58", "Zn1 | 3.32 0.35 -3.32 | -0.36 -0.42 0.35 | 0.00 0.01 | 0.63 0.63", "Zn2 | -3.32 0.35 3.32 | 0.32 -0.32 -0.31 | 0.00 0.01 | 0.63 0.63", "Te5 | 4.59 1.57 -1.45 | -0.05 -0.06 -0.06 | 0.00 0.01 | -0.63 -0.65", "Te6 | 1.45 1.57 -4.59 | 0.06 -0.06 0.04 | 0.00 0.01 | -0.63 -0.65", "Te7 | 4.57 -1.55 -4.57 | -0.02 0.02 0.01 | 0.00 0.01 | -0.64 -0.64"]}, "curves_in_HSE06": {"columns": "x | Q in u½Å | the cell's energy in eV above its own minimum, of v_Zn(0) | of v_Zn(-1). Brackets mark a point that the curve leaves out, as one charge's electrons are changing their state there or before it, and a dash one that wasn't obtained.", "points": ["-0.47 | -6.56 | 2.676 | –", "-0.38 | -5.28 | 1.457 | (3.927)", "-0.27 | -3.81 | 0.623 | 3.026", "-0.21 | -2.95 | 0.334 | 2.554", "0.00 | 0.00 | 0.000 | 1.484", "0.17 | 2.32 | 0.103 | 1.011", "0.33 | 4.63 | 0.289 | 0.708", "0.50 | 6.95 | 0.421 | 0.483", "0.67 | 9.26 | (0.416) | 0.284", "0.83 | 11.58 | (0.300) | 0.100", "1.00 | 13.89 | (0.214) | 0.000", "1.22 | 16.93 | (0.634) | 0.418", "1.25 | 17.43 | (0.825) | 0.610", "1.35 | 18.81 | (1.659) | 1.446", "1.44 | 20.02 | (2.884) | 2.672"]}, "host_crystal": {"primitive_cell_Å": ["3.0570 -3.0570 0.0000", "-3.0570 0.0000 -3.0570", "3.0570 3.0570 0.0000"], "supercell_matrix": [[-3, -6, -3], [-3, 0, 3], [-3, 0, -3]], "nearest_image_Å": 18.3, "means_over_directions_in_r²SCAN": {"optical_permittivity": 7.84, "static_permittivity": 10.5, "mean_longitudinal_optical_phonon_meV": 25}, "masses_of_one_band_and_valley_in_HSE06": {"electron": {"density_of_states": 0.12, "harmonic_mean": 0.12}, "hole": {"density_of_states": 0.73, "harmonic_mean": 0.23}}}, "notes_on_the_results": {"notes_with_values_in_HSE06_unless_they_name_another_method": ["In the search for starts v_Zn(0) had another spin within 0.1 eV, so its spin is undecided.", "In r²SCAN the search's lowest v_Zn(0) had a net spin of 2 μB, but that method's values here are at HSE06's spin.", "In HSE06, DD-r²SCAN, HISS and r²SCAN an atom moves by over 0.6 Å, so one straight vibration describes the change only roughly.", "In r²SCAN the level lies outside the gap, so one of the two charges would give up its carrier to a band."]}, "run_times": ["HSE06 relaxation and search for lower electronic states in our DFT code, 3 runs (215 atoms): 31 to 79 s each on one H100.", "HSE06 in our DFT code: both charges' relaxations, the points of both curves, and the searches for lower electronic states (215 atoms): 406 s on one H100.", "HSE06 relaxation of the perfect supercell, and band edges in the primitive cell, in our DFT code (216 atoms): 14 s on one H100.", "HSE06 electron–phonon couplings with the band edges in our DFT code (215 atoms): 304 s on one H100.", "DD-r²SCAN in our DFT code: both charges' relaxations, the points of both curves, and the searches for lower electronic states (215 atoms): 1,045 s on one H100.", "DD-r²SCAN relaxation of the perfect supercell, and band edges in the primitive cell, in our DFT code (216 atoms): 34 s on one H100.", "HISS in our DFT code: both charges' relaxations, the points of both curves, and the searches for lower electronic states (215 atoms): 451 s on one H100.", "HISS relaxation of the perfect supercell, and band edges in the primitive cell, in our DFT code (216 atoms): 26 s on one H100.", "r²SCAN in our DFT code: both charges' relaxations, the points of both curves, and the searches for lower electronic states (215 atoms): 5,443 s on 32 vCPUs (AMD EPYC 9755).", "r²SCAN relaxation of the perfect supercell, and band edges in the primitive cell, in our DFT code (216 atoms): 102 s on 32 vCPUs (AMD EPYC 9755)."]}